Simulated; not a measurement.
{"formula": "Mg8PdAu2", "space_group": "Immm", "property": "orbital make-up of the electronic states", "method": {"name": "r²SCAN, with Löwdin's projections of the states", "program": "our DFT code", "known_error": "In our tests on 61 crystals, our DFT code and VASP agreed within 0.05 eV on a centre and 1 point on a share nine times in ten, but another choice of orbitals often changes a share by 10 to 60% of itself, and typically moves a centre by 0.1 eV, or by 0.3 for an early metal's d and 0.7 for a metal's p."}, "notes": ["Our DFT code projects the states on free atoms' orbitals, made orthogonal by Löwdin's method, and our own script averages over energy, so counts and shares are approximate.", "A shell's centre is the mean energy of the middle 80% of its filled states, over all its element's atoms, and its marks are the means around their 10% and 90% points. Its count includes its share of the bonds, so a formally empty shell has one too.", "Energies are from the Fermi level, and states are counted down to −12 eV. A shell may have gaps between its marks, so its centre is a mean and needn't be a level. Weight in a distant band can pull a mark far out, and the centre too.", "Densities of states are of both spins, and are converged to about 5%, except beside narrow peaks and in dips. Those at the Fermi level are averaged over about 0.1 eV, so beside a steep edge they take in its tail.", "These states are calculated without spin–orbit coupling, which would split Au 5d."], "caution": "Some of these results are doubtful; see the notes after them.", "structure": {"cell": {"a": 4.486, "b": 7.488, "c": 12.479}, "sites": [["Mg", "4g", 0, 0.3059, 0], ["Mg", "4i", 0, 0, 0.142], ["Mg", "8l", 0, 0.2221, 0.3433], ["Pd", "2b", 0, 0.5, 0.5], ["Au", "4j", 0.5, 0, 0.3087]], "relaxed_in": "r²SCAN", "starting_structure": "a calculated one from the Alexandria database"}, "values": {"filled_shells": {"Pd 4d": {"electrons_per_atom": 9.7, "centre_eV": -3.16, "lower_mark_eV": -3.7, "upper_mark_eV": -2.4}, "Au 5d": {"electrons_per_atom": 9.8, "centre_eV": -5.29, "lower_mark_eV": -5.7, "upper_mark_eV": -4.7}}, "states_at_the_fermi_level_per_eV_per_atom": 0.32, "mean_states_per_eV_per_atom_in_ranges_from_the_fermi_level": {"−1.5 to 0 eV": 0.34, "−0.3 to 0 eV": 0.33, "0 to 0.3 eV": 0.32, "0 to 1.5 eV": 0.26}, "shares_at_the_fermi_level_percent": {"Pd 4d": 3, "Au 5d": 2, "the rest": 95}, "states_at_the_fermi_level_per_eV_per_atom_of_its_element": {"Pd 4d": 0.11, "Au 5d": 0.032}}, "ground_state": {"method": "r²SCAN", "program": "our DFT code", "energy_above_hull_meV_per_atom": 37, "magnetic_order": "none"}, "notes_on_the_results": {"notes": ["Within 1.5 eV of the Fermi level the density of states, per eV and atom and averaged over about 0.1 eV, is highest (0.38) at −1.05 eV. Within 1.5 eV of the Fermi level it is lowest (0.17) at +1.05 eV.", "The rest of the states lies in shells that aren't named, such as most elements' outer s, or in no orbital, as between the atoms. At the Fermi level it is so large that the named shells are a poor description. Most metals' empty p shells aren't projected on, so their neighbours' counts and shares take in part of that weight."]}, "run_times": {"this_property": ["Our DFT code, r²SCAN single point with density of states (11 atoms, 9×9×9 k-mesh, 16×16×16 k-mesh for the density of states): 35 s on 16 vCPUs (AMD EPYC)."]}}